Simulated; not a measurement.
{"formula": "CuInGaO4", "space_group": "R3m", "property": "orbital make-up of the electronic states", "method": {"name": "r²SCAN+U (U = 3 eV on Cu), with Löwdin's projections of the states", "program": "our DFT code", "known_error": "In our tests on eleven compounds of Cr to Ni, VASP's U, which acts on other orbitals than our DFT code's, gave the d states 1 to 9 points more of the valence edge, in one made the lowest empty state another band's, and moved the d states' centre up by up to 0.4 eV and the anion's p down by up to 0.6 in the five where those were compared, while another choice of orbitals often changes a share by 10 to 60% of itself."}, "notes": ["Our DFT code projects the states on free atoms' orbitals, made orthogonal by Löwdin's method, and our own script averages over energy, so counts and shares are approximate.", "A shell's centre is the mean energy of the middle 80% of its filled states, over all its element's atoms, and its marks are the means around their 10% and 90% points. Its count includes its share of the bonds, so a formally empty shell has one too.", "What a shell has below the lowest energy that is counted, as in the 2s bands of N, O and F, is left out, so its count can be short.", "Energies are from the valence-band top, and states are counted down to −12 eV, or −17 for In 5s and Ga 4s. A shell may have gaps between its marks, so its centre is a mean and needn't be a level. Weight in a distant band can pull a mark far out, and the centre too.", "The U lowers the filled states of the shell that it acts on and raises the empty ones, so these figures depend on its size.", "The shares of the highest filled and the lowest empty state are means over any states that are degenerate with them. Those within 0.3 eV can differ, since a flatter band nearby can outweigh that state.", "The rest of the states lies in shells that aren't named, such as most elements' outer s, or in no orbital, as between the atoms. At the lowest empty state it is so large that the named shells are a poor description. Most metals' empty p shells aren't projected on, so their neighbours' counts and shares take in part of that weight.", "These states are calculated without spin–orbit coupling, which would split In 5p.", "The remaining notes are on the crystal's structure and ground state.", "In our tests on ten oxides and oxychlorides of divalent Cu, the gap in r²SCAN with a U missed measured ones by 0.4 eV on average, and was from 1.0 too narrow to 0.4 too wide.", "r²SCAN+U can choose the wrong magnetic order, or give one to a crystal that really has none."], "caution": "The crystal's structure or ground state is in some doubt; see the notes after the results.", "values": {"filled_shells": {"Cu 3d": {"electrons_per_atom": 9.2, "centre_eV": -4.2, "lower_mark_eV": -6.4, "upper_mark_eV": -1.8}, "In 5s": {"electrons_per_atom": 0.6, "centre_eV": -6.57, "lower_mark_eV": -7.5, "upper_mark_eV": -4.6}, "In 5p": {"electrons_per_atom": 0.7, "centre_eV": -4.89, "lower_mark_eV": -6.5, "upper_mark_eV": -3.2}, "Ga 4s": {"electrons_per_atom": 0.5, "centre_eV": -7.61, "lower_mark_eV": -8.7, "upper_mark_eV": -4.7}, "Ga 4p": {"electrons_per_atom": 0.7, "centre_eV": -5.68, "lower_mark_eV": -7.5, "upper_mark_eV": -3.3}, "O 2p": {"electrons_per_atom": 5.0, "centre_eV": -4.31, "lower_mark_eV": -6.9, "upper_mark_eV": -2.0}}, "shares_within_0.3_eV_of_the_valence_band_top_percent": {"O 2p": 55, "Cu 3d": 41, "Ga 4p": 1, "the rest": 3}, "shares_within_0.3_eV_of_the_conduction_band_bottom_percent": {"Cu 3d": 26, "In 5s": 19, "Ga 4s": 12, "O 2p": 9, "In 5p": 2, "Ga 4p": 1, "the rest": 30}, "shares_of_the_highest_filled_state_percent": {"O 2p": 57, "Cu 3d": 40, "Ga 4p": 1, "the rest": 2}, "shares_of_the_lowest_empty_state_percent": {"In 5s": 29, "Ga 4s": 20, "O 2p": 4, "Ga 4p": 1, "the rest": 47}, "other_spins_edge_below_the_valence_band_top_eV": 0.56, "other_spins_edge_above_the_conduction_band_bottom_eV": 0.04, "top_and_bottom_have_opposite_spins": true}, "structure": {"cell": {"a": 3.4, "c": 24.232}, "sites": [["Cu", "3a", 0, 0, 0], ["In", "3a", 0, 0, 0.2147], ["Ga", "3a", 0, 0, 0.425], ["O", "3a", 0, 0, 0.0874], ["O", "3a", 0, 0, 0.3466], ["O", "3a", 0, 0, 0.5033], ["O", "3a", 0, 0, 0.9204]], "relaxed_in": "r²SCAN+U (U = 3 eV on Cu)", "starting_structure": "a calculated one from the Alexandria database"}, "ground_state": {"method": "r²SCAN+U", "program": "our DFT code", "energy_above_hull_meV_per_atom": 68, "magnetic_order": "ferromagnetic", "kind_of_order_is_decided_in_this_method": false}, "notes_on_the_results": {"notes": ["The remaining notes are on the crystal's structure and ground state.", "The magnetic order is undecided, since the lowest states are too close to rank with confidence.", "The electrons with a U may settle in several states, and this is the lowest that a search found in this cell."]}, "run_times": {"this_property": ["Our DFT code, r²SCAN+U single point with density of states (7 atoms, 10×10×10 k-mesh, 19×19×19 k-mesh for the density of states, spin-polarised): 83 s on 16 vCPUs (Intel Xeon)."]}}